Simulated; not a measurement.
{"formula": "CrTeSe", "space_group": "P3m1", "property": "orbital make-up of the electronic states", "method": {"name": "r²SCAN+rVV10, with Löwdin's projections of the states", "program": "our DFT code", "known_error": "In our tests on 61 crystals, our DFT code and VASP agreed within 0.05 eV on a centre and 1 point on a share nine times in ten, but another choice of orbitals often changes a share by 10 to 60% of itself, and typically moves a centre by 0.1 eV, or by 0.3 for an early metal's d and 0.7 for a metal's p."}, "notes": ["Our DFT code projects the states on free atoms' orbitals, made orthogonal by Löwdin's method, and our own script averages over energy, so counts and shares are approximate.", "A shell's centre is the mean energy of the middle 80% of its filled states, over all its element's atoms, and its marks are the means around their 10% and 90% points. Its count includes its share of the bonds, so a formally empty shell has one too.", "Energies are from the Fermi level, and states are counted down to −17 eV. A shell may have gaps between its marks, so its centre is a mean and needn't be a level. Weight in a distant band can pull a mark far out, and the centre too.", "Densities of states are of both spins, and are converged to about 5%, except beside narrow peaks and in dips. Those at the Fermi level are averaged over about 0.1 eV, so beside a steep edge they take in its tail.", "The rest of the states lies in shells that aren't named, such as most elements' outer s, or in no orbital, as between the atoms. Most metals' empty p shells aren't projected on, so their neighbours' counts and shares take in part of that weight.", "These states are calculated without spin–orbit coupling, which would split Se 4p and Te 5p.", "The remaining notes are on the crystal's structure and ground state.", "Without a U, r²SCAN+rVV10 can turn an insulating sulfide or selenide with moments into a metal, as r²SCAN did GaV₄S₈ in our tests, though most such metals had no gap in HSE06 either.", "r²SCAN+rVV10 can give a metal moments that are too large, or that the real one lacks, and can choose the wrong order.", "r²SCAN's large moments on Cr made several metals' volumes over 5% too large in our tests."], "structure": {"cell": {"a": 3.62, "c": 6.16}, "sites": [["Cr", "1a", 0, 0, 0], ["Te", "1b", "1/3", "2/3", 0.2867], ["Se", "1c", "2/3", "1/3", 0.7874]], "relaxed_in": "r²SCAN+rVV10", "starting_structure": "a calculated one, made by putting other elements into a structure from the Materials Project or the Crystallography Open Database and relaxing it with the learned potential PET-OMat"}, "values": {"filled_shells": {"Cr 3d": {"electrons_per_atom": 4.9, "centre_eV": -1.99, "lower_mark_eV": -4.5, "upper_mark_eV": -0.7}, "Te 5s": {"electrons_per_atom": 1.9, "centre_eV": -10.92, "lower_mark_eV": -11.8, "upper_mark_eV": -7.2}, "Te 5p": {"electrons_per_atom": 4.2, "centre_eV": -2.48, "lower_mark_eV": -4.7, "upper_mark_eV": -0.6}, "Se 4p": {"electrons_per_atom": 4.5, "centre_eV": -2.86, "lower_mark_eV": -4.6, "upper_mark_eV": -0.9}}, "states_at_the_fermi_level_per_eV_per_atom": 0.43, "mean_states_per_eV_per_atom_in_ranges_from_the_fermi_level": {"−1.5 to 0 eV": 0.9, "−0.3 to 0 eV": 0.53, "0 to 0.3 eV": 0.37, "0 to 1.5 eV": 0.25}, "shares_at_the_fermi_level_percent": {"Te 5p": 40, "Cr 3d": 29, "Se 4p": 26, "Te 5s": 1, "the rest": 3}, "states_at_the_fermi_level_per_eV_per_atom_of_its_element": {"Cr 3d": 0.37, "Te 5s": 0.01, "Te 5p": 0.52, "Se 4p": 0.33}}, "ground_state": {"method": "r²SCAN+rVV10", "program": "our DFT code", "energy_above_hull_meV_per_atom": 75, "magnetic_order": "ferromagnetic"}, "notes_on_the_results": {"notes": ["Within 1.5 eV of the Fermi level the density of states, per eV and atom and averaged over about 0.1 eV, is highest (1.45) at the lower end of that range. Within 1.5 eV of the Fermi level it is lowest (0.17) at +1.35 eV."]}, "run_times": {"this_property": ["Our DFT code, r²SCAN+rVV10 single point with density of states (3 atoms, 726 k-points, 4,851-point k-mesh for the density of states, spin-polarised): 23 s on 16 vCPUs (AMD EPYC)."]}}